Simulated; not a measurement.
{"formula": "BaAu4Sn", "space_group": "C2/m", "property": "Mössbauer parameters", "of": {"nucleus": "197Au"}, "method": {"name": "r²SCAN", "program": "dft", "known_error": "Those of linear gold(I) were 11 to 38% too small, and those of square-planar gold(III) up to 1.9 mm/s off, most of all where the measured one is near zero."}, "notes": ["Spin–orbit coupling is left out, which can move the gradients at and beside Au and Sn. In our tests it moved some heavy elements' by next to nothing, and Bi's in Bi₂Se₃ by over half.", "Where the asymmetry is near 1, the signs and Vzz's axis say little.", "The line was fitted to shifts from −1.47 to +2.45 mm/s, so one outside that range may be further off."], "values": {"sites": {"Au1": {"isomer_shift_mm_per_s": null, "quadrupole_splitting_mm_per_s": -2.24, "Vzz_1e21_V_per_m2": -20.0, "asymmetry": 0.58, "Vzz_axis": "towards a neighbouring Au"}, "Au2": {"isomer_shift_mm_per_s": null, "quadrupole_splitting_mm_per_s": -2.35, "Vzz_1e21_V_per_m2": -19.7, "asymmetry": 0.91, "Vzz_axis": "along b"}, "Au3": {"isomer_shift_mm_per_s": null, "quadrupole_splitting_mm_per_s": 2.78, "Vzz_1e21_V_per_m2": 26.0, "asymmetry": 0.23, "Vzz_axis": "at 78° to its shortest bond (to Au)"}}}, "structure": {"cell": {"a": 11.037, "b": 7.824, "c": 7.063, "beta": 108.06}, "sites": [["Ba", "4i", 0.1645, 0, 0.7708], ["Au", "4g", 0, 0.2601, 0], ["Au", "4i", 0.1531, 0, 0.2497], ["Au", "8j", 0.1216, 0.307, 0.4184], ["Sn", "4i", 0.4044, 0, 0.245]], "relaxed_in": "r²SCAN", "starting_structure": "a calculated one from the Alexandria database"}, "ground_state": {"method": "r²SCAN", "program": "dft", "energy_above_hull_meV_per_atom": 59, "magnetic_order": "none"}, "notes_on_the_results": {"notes": ["The parameters are for atoms at rest. Velocities are for the γ ray of 77.3 keV. The splitting has the sign of eQVzz, for the ground level's tabulated quadrupole moment Q of +547 mb (Stone, IAEA, INDC(NDS)-0833, 2021). A site's number counts its element's sites in the structure's order.", "At Au1 the isomer shift comes out as +2.56 mm/s.", "At Au2 the isomer shift comes out as +2.20 mm/s.", "At Au3 the isomer shift comes out as +2.79 mm/s.", "By Löwdin's projections in the DFT code, Au1's d orbitals hold 9.73 electrons, and dxy + dx²−y² − (dxz + dyz)/2 − dz² is +0.02, with z along the axis of Vzz; Au2's d orbitals hold 9.72 electrons, and dxy + dx²−y² − (dxz + dyz)/2 − dz² is 0.00, with z along the axis of Vzz; Au3's d orbitals hold 9.69 electrons, and dxy + dx²−y² − (dxz + dyz)/2 − dz² is −0.05, with z along the axis of Vzz. These counts move charge from anions to cations, so they compare only between sites with like neighbours, and to about 0.03 electron. A positive imbalance makes Vzz more positive, but uneven p orbitals, which aren't counted, often outweigh it.", "The isomer shift is against a source in Pt, from the density at the nucleus by a straight line that is fitted to the measured shifts of 12 sites. It misses those by nearly a fifth of their range, so the shift isn't given as a value."]}, "run_times": {"this_property": ["r²SCAN single point with electric field gradients (12 atoms, 648 k-points): 3.1 min on 16 vCPUs (Intel Xeon).", "r²SCAN single point with electric field gradients on a coarser k-mesh as a check (12 atoms, 384 k-points): 2.1 min on 4 vCPUs (Intel Xeon).", "r²SCAN single point (12 atoms, 384 k-points): 35 s on 16 vCPUs (Intel Xeon).", "Together these used 68 vCPU-minutes."]}}